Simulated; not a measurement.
{"formula": "ReS2O9Cl", "space_group": "P-1", "property": "spin–orbit splittings at the band edges", "method": {"name": "r²SCAN with spin–orbit coupling", "program": "dft", "known_error": "In our tests on 11 semiconductors with no atom heavier than tellurium, r²SCAN's split-off energies were typically 5% under the measured ones (in Carrier and Wei, arXiv:cond-mat/0403409), while its gaps are usually too narrow, and its spin splittings have had only one test against measurement (Sakano et al., arXiv:1205.3005)."}, "notes": ["The bands, and so the gap, were made self-consistent with spin–orbit coupling, with no atom moved.", "The crystal has an inversion, which with time reversal keeps every level twofold, so no band's spins are split.", "Coordinates of k are in the reciprocal axes of the conventional cell.", "The remaining notes are on the crystal's structure and ground state.", "In a crystal of molecules, the gap in r²SCAN+rVV10 was typically 35 to 45% narrower than by G₀W₀ in our tests."], "values": {"r²SCAN_gap_without_the_coupling_eV": 2.9, "r²SCAN_gap_with_the_coupling_eV": 2.83, "valence_top_at": "near k = (0.17, 0.04, −0.25)", "conduction_bottom_at": "near k = (0.33, 0.63, −0.42)", "valence_spin_splitting_meV": 0, "valence_spin_splitting_coefficient_α_eV_Å": 0, "conduction_spin_splitting_meV": 0, "conduction_spin_splitting_coefficient_α_eV_Å": 0}, "structure": {"cell": {"a": 7.004, "b": 7.613, "c": 7.913, "alpha": 89.09, "beta": 79.83, "gamma": 67.65}, "sites": [["Re", "2i", 0.2348, 0.2967, 0.1928], ["S", "2i", 0.0913, 0.2617, 0.6279], ["S", "2i", 0.3482, 0.6519, 0.2774], ["Cl", "2i", -0.0078, 0.1783, 0.1811], ["O", "2i", 0.0323, 0.466, 0.67], ["O", "2i", 0.1231, 0.754, 0.4098], ["O", "2i", 0.1659, 0.1396, 0.7586], ["O", "2i", 0.223, 0.2052, 0.457], ["O", "2i", 0.2227, 0.4103, 0.0091], ["O", "2i", 0.319, 0.715, 0.1102], ["O", "2i", 0.3782, 0.4413, 0.2894], ["O", "2i", 0.4535, 0.1005, 0.1448], ["O", "2i", 0.4925, 0.6856, 0.3635]], "relaxed_in": "r²SCAN+rVV10", "starting_structure": "a calculated one from the Materials Project"}, "ground_state": {"method": "r²SCAN+rVV10", "program": "dft", "energy_above_hull_meV_per_atom": 0, "magnetic_order": "none"}, "notes_on_the_results": {"notes": ["Without the coupling, neither edge is a threefold level that lies clear of the other bands, so no split-off energy is given."]}, "run_times": {"this_property": ["r²SCAN single point, 2 runs (26 atoms): 8 s (36 k-points) and 16 s (120 k-points) on 16 vCPUs (AMD EPYC).", "r²SCAN single point with band energies, 2 runs (26 atoms, 36 k-points): 18 s (bands at 126 k-points) and 18 s (bands at 76 k-points) on 16 vCPUs (AMD EPYC).", "r²SCAN+SOC single point with band energies (26 atoms, 36 k-points, with a search for the band edges over many further k-points): 27 s on 16 vCPUs (AMD EPYC).", "Together these used 23 vCPU-minutes."]}}